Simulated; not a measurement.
{"formula": "NaAu(IO3)4", "space_group": "P1", "property": "point defect", "of": {"defect": "interstitial H"}, "method": {"name": "r²SCAN supercell at one k-point, searched from several starting structures in PBEsol, corrected for its size, and set against HSE06's band edges", "program": "VASP 6.6.1, with our DFT code for the band edges and the permittivity, and pydefect 0.10.1 for the correction"}, "notes": ["Charges from +1 to −1 were calculated, in a supercell of 72 atoms whose images lie 10.4 Å apart. There, at one mean-value k-point, away from Γ, VASP relaxed twelve defect structures with PBEsol, and then, with r²SCAN, the best at each charge that the defect held. A relaxation stops, often at its first step in the second functional, once it is predicted to gain under 4 meV more in the first or 8 meV in the second, and that gain is counted. One that runs out of steps may have up to 50 meV left. The size correction (after Kumagai and Oba) uses a static permittivity of 7.1 to 10.3 by axis.", "Only its likeliest places were calculated, so a lower one may have been missed. Only the nearest neighbours are listed, so longer bonds may be left out. HSE06 often makes so wide a gap too narrow, by a few tenths of an eV or, in the widest, by over 2 eV, so levels may lie further from one edge or both than is given, and one just inside the true gap may be missed. The edges' error also passes into the formation energies of charged states, and of those with a shallow or localised carrier.", "The remaining notes are on the crystal's structure and ground state.", "A real form can lie above another if it is made at high pressure or temperature. DFT can also misrank two forms, as r²SCAN puts rutile above anatase, and hcp Co above bcc.", "In our tests on compounds of Rh, Ir, Pd, Pt or Au with oxygen or a halogen, the gap in r²SCAN was typically 30 to 50% narrower than HSE06's, which may itself be too wide."], "caution": "Some of these results are doubtful; see the notes after them.", "values": {"host_band_gap_eV": 3.6, "stable_charges": null, "transition_levels": [{"charges": "+1/0", "above_valence_band_eV": null, "below_conduction_band_eV": null}, {"charges": "0/-1", "above_valence_band_eV": null, "below_conduction_band_eV": null}], "formation_energy_with_fermi_level_at_valence_band_top_eV": {"+1": -1.55, "0": null, "-1": 4.24}, "formation_energy_with_fermi_level_in_mid_gap_eV": null, "growth_for_these_energies": {"chemical_potentials_from_elements_at_0_K_eV": {"H": -1.57}, "in_equilibrium_with": ["solid Au₂O₃ from the Materials Project", "solid H₂O from the Materials Project", "solid NaIO₃ from the Materials Project"]}, "unpaired_electrons": {"+1": 0, "0": 1, "-1": 0}}, "structure": {"cell": {"a": 5.56, "b": 7.022, "c": 8.223, "alpha": 106.17, "beta": 95.71, "gamma": 110.17}, "sites": [["Na", "1a", -0.0083, -0.007, 0.0094], ["Au", "1a", 0.2297, 0.0044, 0.464], ["I", "1a", 0.3263, 0.6311, 0.1607], ["I", "1a", 0.331, 0.7065, 0.6967], ["I", "1a", 0.6397, 0.3518, 0.8476], ["I", "1a", 0.708, 0.3058, 0.3309], ["O", "1a", 0.0369, 0.382, 0.0881], ["O", "1a", 0.089, 0.7833, 0.5749], ["O", "1a", 0.1112, 0.7863, 0.2296], ["O", "1a", 0.1803, 0.7228, 0.8811], ["O", "1a", 0.3134, 0.233, 0.691], ["O", "1a", 0.3508, 0.2209, 0.3452], ["O", "1a", 0.4657, 0.6452, 0.3725], ["O", "1a", 0.4893, 0.3127, 0.0283], ["O", "1a", 0.6051, 0.9645, 0.7715], ["O", "1a", 0.6492, 0.6214, 0.8821], ["O", "1a", 0.7081, 0.046, 0.221], ["O", "1a", 0.8456, 0.3395, 0.5509]], "relaxed_in": "r²SCAN", "starting_structure": "a measured one from the Crystallography Open Database"}, "ground_state": {"method": "r²SCAN", "program": "our DFT code", "energy_above_hull_meV_per_atom": 7, "magnetic_order": "none"}, "notes_on_the_results": {"notes": ["Aligned by the mean electrostatic potential, HSE06's valence-band top lies 0.65 eV below r²SCAN's, and its conduction-band bottom 0.41 eV above r²SCAN's, whose gap is 2.53 eV with the supercell's settings. These values leave out spin–orbit coupling, which hardly changes the ground state's gap. Unless it is said below, a deep level stays put while those edges move, so its depth changes by that edge's shift.", "The charges' crossing (+1/−1) lies 2.90 eV above the valence-band top.", "At a charge of +1, it has 1 O at 1.05 Å. At a charge of −1, it has 1 O at 1.04 Å, and 2 O atoms have moved 0.7 to 0.8 Å away from it. At a charge of 0 the defect has the localised electron. 45% of its orbital is on one Au, with 39% in all on four O nearby. The Au's 4 bonds to O, of 1.99 Å, lengthen by 0.12 Å.", "By these energies the crystal can't form from I₂ and O₂ at 1000 K and 1 bar (−1.06 eV for I and −1.10 eV for O), so the growth that needs the least of those gases is taken, whether or not it is the best. From H₂ gas at 1000 K and 1 bar, whatever else that would form, H⁺ costs −2.41 eV with the Fermi level at the valence-band top.", "The following capture's numbers are only for information, and aren't settled, since the energy of one of its two charges isn't. At a charge of 0 the defect can capture a hole from the valence-band top, which frees 2.35 eV. The atoms then move, by 3.6 amu^½ Å in mass-weighted distance, and give 0.88 eV to phonons, so the emission peaks at 1.47 eV. Of that relaxation, 0.24 eV is the correction for the cell's size, mostly for the ions' polarisation beyond it. The motion and its forces are only those within the cell. By the forces that set off that motion, the phonons' mean energy is 64 meV, and so the Huang–Rhys factor is 14. That makes the band 0.56 eV wide at half its height in the cold, and 0.61 eV at 300 K. The two states' parabolas cross 0.61 eV up, which is the classical barrier to capture without light. Any error in HSE06's gap passes into these energies.", "At a charge of 0 the electron is loosely trapped. In our tests such ones came out up to 1.1 eV deeper than in HSE06, so that charge's energy and levels aren't settled. That charge may be the lowest in mid-gap, so the energy there isn't settled. H is bonded at −1 as it is at +1, so it isn't a hydride there, and the two electrons are on the host.", "These numbers aren't settled, and are only for information. The charges that came out stable are +1, 0 and −1. With the Fermi level at the valence-band top, the formation energy came out at 0.79 eV at a charge of 0. A localised carrier's energy is from an orbital of the distorted cell without it, and moves with its band edge from r²SCAN to HSE06. Counted from the valence-band top, the runs put the level (+1/0) at 2.35 eV and the level (0/−1) at 3.45 eV. In mid-gap the formation energy came out at 0.24 eV.", "Steam and hydrogen's other gaseous compounds are counted only as solids at 0 K, so in a crystal that hydrogen reduces easily the true formation energy is higher. With the Fermi level less than 1.55 eV above the valence-band top its energy is below zero, so it would form until it had pushed the Fermi level back.", "The remaining notes are on the crystal's structure and ground state.", "The crystal lies 7 meV per atom above another structure of this formula, a measured one (COD 4336341) in space group P2_1/c."], "on_the_method": {"known_error": "This sort of defect wasn't checked systematically, but donors' levels deeper than 0.1 eV were 0.4 eV from measured ones on average, and anion vacancies' 0.6 eV; formation energies were 0.5 eV off for Schottky and Frenkel pairs, nearly all in halides, and a like calculation of neutral oxygen vacancies was 0.8 eV off."}}, "run_times": {"this_property": ["Our DFT code, r²SCAN single point (18 atoms, 48 k-points): 43 s on 4 vCPUs (Intel Xeon).", "Our DFT code, HSE06 single point with band energies (18 atoms, 48 k-points, bands at 5 k-points): 3.5 min on 16 vCPUs (AMD EPYC).", "Our DFT code, r²SCAN single point with band energies (18 atoms, 72 k-points, bands at 4 k-points): 12 s on 16 vCPUs (AMD EPYC).", "Our DFT code, r²SCAN DFPT Γ-point phonons, permittivity and Born charges with their ground state (18 atoms, 60 k-points, further k-points of its own for the field's response): 1.8 min on 16 vCPUs (AMD EPYC).", "pydefect, finite-size charge corrections, 19 runs: 2 to 5 s each on 4 vCPUs, summing to 61 s.", "Its runs, timed or not, include those on the perfect crystal, and any on an element, but not those behind its hull of competing phases."]}}